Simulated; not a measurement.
{"formula": "GeSb4S7", "space_group": "P2_1/m", "property": "point defect", "of": {"defect": "As on Ge's site"}, "method": {"name": "r²SCAN+rVV10 supercell at one k-point, searched from several starting structures in PBEsol, corrected for its size, and set against HSE06's band edges", "program": "VASP 6.6.1, with our DFT code for the band edges and the permittivity, and pydefect 0.10.1 for the correction", "known_error": "Twenty donors' levels were 0.15 eV from measured ones on average, but the seven deeper than 0.1 eV were 0.4 off and the worst 1.4; formation energies were 0.5 eV off for Schottky and Frenkel pairs, nearly all in halides, and a like calculation of neutral oxygen vacancies was 0.8 eV off."}, "notes": ["Charges from +1 to −1 were calculated, in a supercell of 72 atoms whose images lie 11.3 Å apart. There, at one mean-value k-point, away from Γ, VASP relaxed eleven defect structures with PBEsol, and then, with r²SCAN+rVV10, the best at each charge that the defect held. A relaxation stops, often at its first step in the second functional, once it is predicted to gain under 4 meV more in the first or 8 meV in the second, and that gain is counted. One that runs out of steps may have up to 50 meV left. The size correction (after Kumagai and Oba) uses a static permittivity of 11 to 90 by axis.", "Only the nearest neighbours are listed, so longer bonds may be left out.", "The remaining notes are on the crystal's structure and ground state.", "The gap in r²SCAN+rVV10 is typically 20 to 30% too narrow, by our tests."], "caution": "The crystal's structure or ground state is in some doubt; see the notes after the results.", "structure": {"cell": {"a": 11.343, "b": 3.814, "c": 13.97, "beta": 104.97}, "sites": [["Ge", "2e", 0.1377, 0.25, 0.2924], ["Sb", "2e", 0.4245, 0.25, 0.8759], ["Sb", "2e", 0.555, 0.25, 0.613], ["Sb", "2e", 0.8378, 0.25, 0.0272], ["Sb", "2e", 0.8479, 0.25, 0.4515], ["S", "2e", 0.0099, 0.25, 0.6088], ["S", "2e", 0.026, 0.25, 0.8923], ["S", "2e", 0.261, 0.25, 0.4617], ["S", "2e", 0.3926, 0.25, 0.0434], ["S", "2e", 0.5409, 0.25, 0.3172], ["S", "2e", 0.7386, 0.25, 0.7524], ["S", "2e", 0.7467, 0.25, 0.1744]], "relaxed_in": "r²SCAN+rVV10", "starting_structure": "a guess, made by putting other elements into another crystal's structure, and relaxing or resizing it with learned potentials"}, "values": {"host_band_gap_eV": 1.63, "stable_charges": [1, -1], "transition_levels": [{"charges": "+1/-1", "above_valence_band_eV": 1.35, "below_conduction_band_eV": 0.28}], "formation_energy_with_fermi_level_at_valence_band_top_eV": {"+1": -0.41, "0": 1.07, "-1": 2.3}, "formation_energy_with_fermi_level_in_mid_gap_eV": 0.41, "growth_for_these_energies": {"favours_the_defect": "most", "chemical_potentials_from_elements_at_0_K_eV": {"As": -0.1, "Ge": -0.14}, "in_equilibrium_with": ["the phases into which the crystal would decompose, in its place", "elemental Sb", "solid GeS₂ from the Materials Project", "solid Sb₂S₃ from the Materials Project", "solid GeAsS (structure by analogy)"]}, "capture_of_a_carrier": {"charge_before": -1, "captures": "hole", "zero_phonon_line_eV": 1.23, "relaxation_energy_eV": 0.31, "mean_phonon_energy_meV": 17, "huang_rhys_factor": 18.9, "classical_barrier_to_nonradiative_capture_eV": 0.67, "emission_peak_if_radiative_eV": 0.92, "emission_width_at_300_K_eV": 0.3}}, "ground_state": {"method": "r²SCAN+rVV10", "program": "our DFT code", "energy_above_hull_meV_per_atom": 25, "magnetic_order": "none"}, "notes_on_the_results": {"notes": ["Aligned by the mean electrostatic potential, HSE06's valence-band top lies 0.25 eV below r²SCAN+rVV10's, and its conduction-band bottom 0.16 eV above r²SCAN+rVV10's, whose gap is 1.22 eV with the supercell's settings. These values leave out spin–orbit coupling, which narrows the ground state's gap by 0.03 eV. Unless it is said below, a deep level stays put while those edges move, so its depth changes by that edge's shift.", "The level (+1/−1) takes more than one electron at once (negative U), and there the charge 0 lies 0.12 eV higher.", "At a charge of +1, it has 3 S at 2.26 to 2.38 Å, where Ge had 3 S at 2.42 to 2.54 Å. At a charge of −1, it has 2 S at 2.30 Å, where Ge had 3 S at 2.42 to 2.54 Å (of which 1 S is now 3.34 Å away), and lies 0.9 Å off the site.", "These energies put the crystal 25 meV per atom above its competing phases of other formulas, which is within the functional's error, so it is taken as level with them, which narrows the chemical potentials' range or fixes them.", "At a charge of −1 the defect can capture a hole from the valence-band top, which frees 1.23 eV. The atoms then move, by 5.6 amu^½ Å in mass-weighted distance, and give 0.31 eV to phonons, so the emission peaks at 0.92 eV. Of that relaxation, 0.11 eV is the correction for the cell's size, mostly for the ions' polarisation beyond it. The motion and its forces are only those within the cell. By the forces that set off that motion, the phonons' mean energy is 17 meV, and so the Huang–Rhys factor is 19. That makes the band 0.17 eV wide at half its height in the cold, and 0.30 eV at 300 K. The two states' parabolas cross 0.67 eV up, which is the classical barrier to capture without light. Any error in HSE06's gap passes into these energies. This capture is at the level (0/−1), 1.23 eV above the valence-band top and 0.40 eV below the conduction-band bottom. That isn't among the levels above, since the state at a charge of 0 misses being stable by 0.12 eV where it comes nearest. In that state, with one unpaired electron and 53% of the atoms' spin on one As, it has 2 S at 2.30 Å, where Ge had 3 S at 2.42 to 2.54 Å (of which 1 S is now 2.92 Å away), and lies 0.5 Å off the site. Stiff modes rule the phonons' mean energy, so the Huang–Rhys factor is a lower bound. In our tests in GaN, this method's emission peaks were 0.15 to 0.9 eV too low.", "At a charge of −1 the extra electrons spread widely from each of the search's usual starting structures that settled in PBEsol, whose conduction band lies too low. So four distorted starting structures were relaxed again at a k-point where that band lies 0.20 eV higher. The lowest structure that kept those electrons localised was relaxed in r²SCAN+rVV10 at the usual k-point, and kept them there too.", "With the Fermi level less than 0.41 eV above the valence-band top its energy is below zero, so it would form until it had pushed the Fermi level back.", "The remaining notes are on the crystal's structure and ground state.", "Learned potentials relaxed some other structures of this formula and put them higher, and DFT didn't calculate them, so one may still be lower."]}, "run_times": {"this_property": ["Our DFT code, r²SCAN single point (24 atoms, 18 k-points): 16 s on 4 vCPUs (AMD EPYC).", "Our DFT code, r²SCAN single point (24 atoms, 72 k-points): 10 s on 16 vCPUs (AMD EPYC).", "Our DFT code, r²SCAN single point with band energies, 3 runs (24 atoms): from 12 s (42 k-points, bands at 4 k-points) to 15 s (18 k-points, bands at 26 k-points) on 16 vCPUs (AMD EPYC), summing to 42 s.", "Our DFT code, HSE06 single point with band energies (24 atoms, 30 k-points, bands at 4 k-points): 5.1 min on 32 vCPUs (AMD EPYC).", "Our DFT code, r²SCAN DFPT Γ-point phonons, permittivity and Born charges with their ground state (24 atoms, 42 k-points, further k-points of its own for the field's response): 3.6 min on 16 vCPUs (AMD EPYC).", "Our DFT code, r²SCAN DFPT Γ-point phonons with their ground state (24 atoms, 160 k-points): 11 min on 16 vCPUs (AMD EPYC).", "pydefect, finite-size charge corrections, 12 runs: 2 to 4 s each on 4 vCPUs, summing to 31 s.", "Its runs, timed or not, include those on the perfect crystal, and any on an element, but not those behind its hull of competing phases."]}}